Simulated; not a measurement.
{"formula": "TiTa2AlC2", "space_group": "P6_3/mmc", "property": "relaxed structure and formation energy", "method": {"name": "r²SCAN", "program": "dft", "known_error": "On alloys and other crystals with few anions or none in our tests, it missed measured formation enthalpies by 0.05 eV per atom and volumes by 1.5% on average. Its competing phases and elements may have used any of our builds. Put on one zero, their energies agreed within 0.13 meV per atom in nine of ten, but about one magnetic run in fifty ended in another state."}, "notes": ["A learned potential took the relaxation's first steps, and DFT finished it. No distortion of lower symmetry was looked for, except any that an order of spins or orbitals brings, so the crystal may be unstable against one.", "The values with spin–orbit coupling rest on a further run, with no atom moved. All the others leave it out.", "The hull is built from a list of measured and predicted phases of these elements, in the same method. Most of those were relaxed by a learned potential and then loosely by DFT, which in a few left the potential's cell as it was.", "In our tests the cohesive energies of 22 transition metals missed by 0.4 eV per atom on average, and a compound carries its elements' errors in proportion.", "The states at the Fermi level are averaged over about 0.1 eV.", "The formation energy is relative to ω-Ti (lower in r²SCAN than its usual form), bcc Ta, fcc Al and graphite.", "Our list of phases has no other structure of this formula, so none was compared."], "structure": {"cell": {"a": 3.082, "c": 18.835}, "sites": [["Ti", "2a", 0, 0, 0], ["Ta", "4f", "1/3", "2/3", 0.1317], ["Al", "2b", 0, 0, 0.25], ["C", "4f", "1/3", "2/3", 0.5677]], "relaxed_in": "r²SCAN", "before_relaxation": {"source": "a calculated one from the Open Quantum Materials Database", "space_group": "P6_3/mmc", "cell": {"a": 3.096, "c": 18.872}, "sites": [["Ti", "2a", 0, 0, 0], ["Ta", "4f", "1/3", "2/3", 0.1314], ["Al", "2b", 0, 0, 0.25], ["C", "4f", "1/3", "2/3", 0.5677]]}}, "values": {"formation_energy_eV_per_atom": -0.77, "energy_above_hull_meV_per_atom": 0, "cohesive_energy_eV_per_atom": 7.34, "band_gap_eV": 0.0, "states_at_fermi_level_per_eV_per_atom": 0.23, "unenhanced_sommerfeld_coefficient_mJ_per_K2_per_mol_of_atoms": 0.54, "density_g_per_cm3": 9.88, "volume_Å3_per_atom": 12.91, "magnetic_order": "none", "formation_energy_with_spin_orbit_eV_per_atom": -0.771, "band_gap_with_spin_orbit_eV": 0.0, "states_at_fermi_level_with_spin_orbit_per_eV_per_atom": 0.22, "dimensions_of_bonding": 3, "is_polar": false, "nearest_neighbours_Å": {"Ta–C": 2.15, "Ti–C": 2.19, "Ta–Al": 2.85}, "neighbours": {"Ti": "6 C at 2.19 Å, 6 Ta at 3.05 Å and 6 Ti at 3.08 Å [TiC₆ octahedron]", "Ta": "3 C at 2.15 Å, 3 Al at 2.85 Å, 3 Ti at 3.05 Å and 6 Ta at 3.08 Å", "Al": "6 Ta at 2.85 Å and 6 Al at 3.08 Å [anticuboctahedron]", "C": "3 Ta at 2.15 Å and 3 Ti at 2.19 Å [CTa₃Ti₃ octahedron]"}, "lowest_mixture_of_other_formulas": [{"formula": "Ti3Ta3C5", "space_group": "Cm", "share_of_atoms": 0.367, "formation_energy_eV_per_atom": -0.912, "structure_is_from": "our own calculations"}, {"formula": "TiTa2C2", "space_group": "R-3m", "share_of_atoms": 0.333, "formation_energy_eV_per_atom": -0.853, "structure_is_from": "our own calculations"}, {"formula": "TaAl3", "space_group": "I4/mmm", "share_of_atoms": 0.2, "formation_energy_eV_per_atom": -0.369, "structure_is_from": "the Materials Project"}, {"formula": "Ta3AlC2", "space_group": "P6_3/mmc", "share_of_atoms": 0.1, "formation_energy_eV_per_atom": -0.653, "structure_is_from": "the Materials Project"}], "energy_above_that_mixture_meV_per_atom": -12}, "notes_on_the_results": {"notes": ["Through its 6 C, Ti shares edges with 6 Ti and 6 Ta, and corners with 6 Ta. Through its 3 C, Ta shares edges with 3 Ti, and corners with 3 Ti and 6 Ta (Ta–C–Ta 92°). That count leaves out Al.", "The relaxed crystal is itself among the listed phases, one from OQMD.", "No lower state came from starting with parallel spins.", "Its electrons could fill whole bands, but these overlap the next by at least 1.62 eV."]}, "run_times": {"relaxation_and_ground_state": ["The learned potential PET-MAD, first guess at the structure, which DFT may not use (12 atoms): 15 s on 4 vCPUs (AMD EPYC).", "r²SCAN single point, 5 runs (12 atoms): from 9 s (288 k-points, light settings) to 19 s (288 k-points, spin-polarised, light settings) on 4 vCPUs (AMD EPYC), summing to 72 s.", "r²SCAN relaxation (12 atoms, 288 k-points, 6 steps): 8 s on 16 vCPUs (AMD EPYC).", "r²SCAN single point with band energies (12 atoms, 507 k-points, bands at 153 k-points): 8 s on 16 vCPUs (AMD EPYC).", "r²SCAN single point with density of states (12 atoms, 200 k-points, 1,600-point k-mesh for the density of states): 15 s on 4 vCPUs (AMD EPYC).", "r²SCAN+SOC single point with density of states (12 atoms, 200 k-points, 1,600-point k-mesh for the density of states): 20 s on 16 vCPUs (Intel Xeon).", "Together these used 16 vCPU-minutes."]}}